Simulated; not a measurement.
{"material": "amorphous Ti₄₈La₃₅Hf₁₇ oxide", "family": "optical oxide films and glasses", "design": {"base": "Ti", "second": "Hf", "second_percent": 17, "third": "La", "third_percent": 35, "fourth": null, "fourth_percent": 0}, "nominal_atomic_percent": {"Hf": 6.02, "La": 12.39, "O": 64.6, "Ti": 16.99}, "method": "One cell of this glass, which learned potentials quenched from the melt and DFT then relaxed. One cell's values scatter about the glass's. Springs kept the hot anions from pairing. So fast a quench leaves more disorder than a real glass has, and the composition may really crystallise or unmix. VASP then calculated the cells in r²SCAN+rVV10 at one k-point, without spin. A cell counts as relaxed if no force is over 0.15 eV/Å. A learned potential proposes how the ions follow a strain or a field, and directions in which it slides are pinned. That can leave one cell's modulus a fifth too high. The moduli are Voigt's averages, an upper bound. Neighbours are counted within 1.32 times the cation's usual distance to its three nearest anions, and their means are over the cations. The mean bond length averages each kind of bond's median. The formation energy is from the elements' crystals and molecules, whose runs had their own cutoff and k-meshes, with no correction. The electrons' responses are plain r²SCAN's. The spectrum is of independent electrons on a finer mesh, with the empty bands raised by HSE06's shift. Tauc's line is fitted where α is 30,000 to 200,000 per cm, and no gap is given where it ends well below the cells' lowest transitions. The index is at 633 nm, from ε∞ in a finite field, with that spectrum's dispersion.", "check_against_measurements": {"summary": "Against measurements on dense films and bulk glasses of oxides and oxynitrides, this method's mean error, and its root-mean-square error in a change, were: density 1% low and 5% (45 cases); Young's modulus 18% low and 21% (29 cases); index 1% high and 3% (34 cases); dielectric constant κ 3% low and 37% (76 cases); Tauc gap 13% low and 23% (31 cases, and 1 with no value). Over amorphous materials of all sorts, they were 1% high and 2% for 50 bond lengths, and 1% high and 13% for 53 coordination numbers. No formation energy or thermal conductivity was compared.", "properties": {"density": {"bar": "met", "least_change_taken_as_resolved": "12%"}, "Young's modulus": {"bar": "missed, with an error in a change of 21% (23% among films), against a bar of 11% and 64% for predicting no change", "least_change_taken_as_resolved": "26%"}, "refractive index": {"bar": "missed, with an error in a change of 4.1% among films, against a bar of 3.5% and 19% for predicting no change", "least_change_taken_as_resolved": "7%"}, "dielectric constant κ": {"bar": "missed, with an error in a change of 37% (45% among films), against a bar of 15% and 90% for predicting no change", "least_change_taken_as_resolved": "57%"}, "Tauc gap": {"bar": "missed, with an error in a change of 23%, against a bar of 9% and 39% for predicting no change", "least_change_taken_as_resolved": "26%"}, "mean bond length": {"bar": "missed, with an error in a change of 2.7% among films, against a bar of 2% and 22% for predicting no change", "least_change_taken_as_resolved": "4%"}, "mean coordination number": {"bar": "missed, with an error in a change of 13% (15% among films), against a bar of 10% and 69% for predicting no change", "least_change_taken_as_resolved": "17%"}}}, "known_limit": "In the comparison with measurements, five of nine films with much La or Zr had a calculated κ of 1.6 to 1.8 times the measured one, though two of LaLuO₃ had a third too little. So a rise in κ that comes from adding either may not be real.", "atoms_in_the_cell": {"Hf": 6, "La": 12, "O": 64, "Ti": 17}, "density_g_per_cm3": 6.015, "youngs_modulus_gpa": 102.196, "mean_coordination": 6.657, "mean_bond_length_angstrom": 2.228, "formation_energy_ev_per_atom": -3.582, "static_dielectric_constant": 30.419, "refractive_index": 2.221, "tauc_gap_ev": 4.316, "bulk_modulus_gpa": 99.952, "shear_modulus_gpa": 38.431, "electronic_dielectric_constant": 4.722, "hse06_gap_between_levels_at_gamma_ev": 4.111, "failures": [], "structure_from_the_learned_potential": {"cubic_cell_side_angstrom": 10.826, "positions_angstrom": {"Hf": [[3.894, 0.925, 4.207], [4.568, 8.432, 4.186], [10.438, 9.213, 8.253], [9.18, 1.581, 2.855], [3.801, 4.735, 3.318], [9.205, 0.362, 6.055]], "La": [[10.613, 9.354, 0.805], [6.974, 3.394, 4.962], [7.936, 0.782, 9.353], [3.192, 3.282, 6.975], [3.213, 9.743, 7.666], [7.053, 8.347, 6.969], [9.92, 5.187, 2.748], [8.726, 6.568, 9.993], [1.144, 9.901, 4.338], [4.668, 6.706, 9.904], [10.053, 3.687, 6.864], [6.661, 4.086, 1.263]], "O": [[0.427, 7.514, 4.495], [2.558, 0.267, 5.622], [3.787, 9.201, 10.08], [3.364, 3.025, 4.45], [9.338, 9.835, 9.959], [2.387, 6.178, 0.129], [1.05, 2.845, 5.641], [1.975, 1.26, 3.176], [0.922, 3.821, 0.399], [10.66, 1.807, 10.327], [8.582, 8.033, 4.864], [8.17, 3.462, 2.938], [6.655, 5.157, 9.771], [9.175, 4.592, 0.483], [5.254, 1.763, 2.84], [5.713, 4.636, 3.515], [10.754, 9.866, 6.279], [10.745, 0.656, 1.754], [9.304, 5.386, 5.044], [7.512, 6.409, 1.535], [3.775, 9.966, 3.038], [0.028, 7.644, 9.672], [2.813, 6.019, 8.206], [10.444, 5.127, 8.953], [1.391, 4.982, 3.832], [5.508, 1.795, 0.171], [5.797, 10.476, 7.97], [2.614, 3.465, 2.084], [4.374, 4.969, 1.264], [10.255, 1.276, 7.688], [0.683, 5.839, 6.499], [0.282, 7.022, 1.739], [10.815, 2.949, 2.753], [9.679, 10.558, 4.002], [3.016, 7.891, 5.553], [6.386, 8.578, 3.286], [5.098, 1.825, 5.724], [6.829, 7.948, 10.327], [2.541, 1.487, 0.176], [7.418, 10.224, 5.474], [8.468, 8.918, 1.907], [4.736, 7.77, 1.327], [3.096, 1.267, 8.41], [8.485, 3.159, 9.138], [8.578, 9.974, 7.667], [7.959, 1.615, 1.046], [3.12, 6.803, 3.239], [5.585, 7.076, 5.436], [3.622, 3.754, 9.772], [7.691, 4.449, 6.949], [5.182, 4.993, 7.458], [2.123, 8.894, 1.384], [5.844, 10.081, 1.024], [1.137, 10.35, 8.986], [9.282, 7.36, 7.449], [9.171, 2.112, 4.928], [4.843, 7.791, 7.851], [1.32, 8.121, 7.592], [7.584, 1.541, 6.915], [3.37, 5.303, 5.462], [7.449, 0.397, 3.166], [4.917, 10.012, 5.382], [5.558, 2.528, 8.503], [1.166, 3.134, 8.318]], "Ti": [[6.138, 0.48, 6.447], [6.804, 8.061, 1.358], [4.388, 6.409, 6.665], [1.821, 6.406, 5.075], [0.897, 1.398, 8.852], [1.094, 6.528, 8.347], [9.829, 6.977, 5.676], [6.336, 0.867, 1.703], [8.021, 9.448, 3.682], [4.172, 2.005, 9.785], [10.178, 3.698, 10.109], [6.764, 3.941, 8.394], [2.044, 7.137, 1.679], [2.749, 4.353, 0.432], [1.5, 2.982, 3.964], [1.208, 1.967, 1.292], [4.046, 9.408, 0.972]]}}, "structure_relaxed_by_dft": {"cubic_cell_side_angstrom": 10.81, "positions_angstrom": {"Hf": [[3.886, 0.949, 4.194], [4.548, 8.422, 4.177], [10.403, 9.176, 8.228], [9.18, 1.573, 2.848], [3.798, 4.739, 3.303], [9.199, 0.364, 6.037]], "La": [[10.612, 9.352, 0.763], [6.994, 3.43, 4.97], [7.871, 0.746, 9.341], [3.191, 3.272, 6.972], [3.205, 9.712, 7.63], [7.022, 8.354, 6.942], [9.9, 5.188, 2.736], [8.727, 6.564, 9.995], [1.156, 9.893, 4.303], [4.678, 6.695, 9.911], [10.031, 3.666, 6.862], [6.669, 4.071, 1.262]], "O": [[0.382, 7.492, 4.473], [2.564, 0.278, 5.613], [3.769, 9.162, 10.065], [3.358, 3.039, 4.449], [9.276, 9.757, 9.924], [2.377, 6.163, 0.121], [1.055, 2.872, 5.639], [1.987, 1.275, 3.182], [0.935, 3.803, 0.384], [10.673, 1.781, 10.323], [8.546, 8.037, 4.871], [8.171, 3.452, 2.936], [6.636, 5.141, 9.758], [9.169, 4.57, 0.484], [5.237, 1.775, 2.824], [5.707, 4.626, 3.516], [10.757, 9.855, 6.27], [10.768, 0.626, 1.778], [9.266, 5.366, 5.027], [7.523, 6.396, 1.55], [3.75, 9.962, 3.048], [0.041, 7.622, 9.661], [2.824, 5.988, 8.168], [10.414, 5.115, 8.942], [1.386, 4.991, 3.814], [5.543, 1.813, 0.164], [5.797, 10.473, 7.98], [2.601, 3.484, 2.084], [4.373, 4.969, 1.249], [10.246, 1.286, 7.663], [0.661, 5.845, 6.489], [0.253, 7.028, 1.718], [10.805, 2.94, 2.736], [9.665, 10.545, 3.997], [2.959, 7.935, 5.509], [6.373, 8.584, 3.285], [5.099, 1.847, 5.701], [6.824, 7.936, 10.325], [2.602, 1.464, 0.233], [7.399, 10.241, 5.448], [8.461, 8.924, 1.903], [4.738, 7.773, 1.335], [3.064, 1.251, 8.412], [8.456, 3.125, 9.14], [8.565, 9.977, 7.634], [7.976, 1.598, 1.049], [3.112, 6.8, 3.229], [5.552, 7.062, 5.416], [3.62, 3.721, 9.739], [7.705, 4.472, 6.972], [5.184, 4.932, 7.406], [2.117, 8.877, 1.407], [5.827, 10.075, 1.014], [1.105, 10.317, 8.994], [9.241, 7.358, 7.446], [9.172, 2.119, 4.925], [4.846, 7.762, 7.835], [1.323, 8.087, 7.59], [7.572, 1.556, 6.901], [3.344, 5.318, 5.451], [7.435, 0.415, 3.166], [4.913, 9.985, 5.403], [5.543, 2.495, 8.479], [1.15, 3.136, 8.332]], "Ti": [[6.118, 0.5, 6.439], [6.811, 8.047, 1.373], [4.389, 6.364, 6.666], [1.802, 6.422, 5.071], [0.896, 1.381, 8.822], [1.096, 6.494, 8.346], [9.787, 6.956, 5.668], [6.332, 0.872, 1.703], [8.008, 9.445, 3.68], [4.192, 1.979, 9.761], [10.171, 3.671, 10.091], [6.772, 3.914, 8.396], [2.019, 7.117, 1.673], [2.757, 4.338, 0.418], [1.49, 3.005, 3.957], [1.231, 1.954, 1.295], [4.034, 9.402, 0.968]]}}, "run_times": ["melt and quench on the learned potential PET-MAD-S 1.6 (with VASP's single points, to correct its pressure), 6 runs (96 to 104 atoms): 11,458 to 32,006 s each on 4 vCPUs (AMD EPYC).", "r²SCAN+rVV10 relaxation in VASP, 6 runs (96 to 104 atoms): 923 to 1,455 s each on 16 vCPUs (AMD EPYC, Intel Xeon).", "r²SCAN response to a field in VASP, 4 runs (96 to 99 atoms): 1,534 to 3,358 s each on 16 vCPUs (AMD EPYC, Intel Xeon).", "r²SCAN+rVV10 force constants in VASP, 4 runs (96 to 99 atoms): 723 to 1,663 s each on 16 vCPUs (AMD EPYC, Intel Xeon).", "r²SCAN+rVV10 elastic constants in VASP, 6 runs (96 to 104 atoms): 1,367 to 3,761 s each on 16 vCPUs (AMD EPYC, Intel Xeon).", "HSE06 levels in VASP, 4 runs (96 to 99 atoms): 433 to 484 s each on 16 vCPUs (AMD EPYC).", "r²SCAN optical spectrum in VASP, 4 runs (96 to 99 atoms): 701 to 1,302 s each on 16 vCPUs (AMD EPYC, Intel Xeon)."]}